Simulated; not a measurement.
{"material": "amorphous SiO₂/largely crystalline HfO₂ with an oxide layer of 50% Be and 50% Tm", "family": "dipole layers between amorphous silica and largely crystalline hafnia", "design": {"dopant": "Be", "codopant": "Tm", "share": 50}, "added_cations_1e14_per_cm2": {"Be": 3.63, "Tm": 3.63}, "method": "Learned potentials made this structure. NEP89 quenched the two films, and PET-MAD relaxed them, and then, with every mass set to 25 u, melted the middle of the stack at 5000 K, held it at 3200 K for 4.5 ps, cooled it to 1400 K in 9 ps and then to 100 K, and relaxed it. r²SCAN in our DFT code at 500 eV (PAW, Γ point, dipole correction) then relaxed it for up to 12 steps, towards 0.12 eV/Å. Atoms tagged 0 stayed where the potentials put them, and those tagged 2 moved as one body. The undoped stacks' and crystalline oxides' values were calculated beforehand in our DFT code, with the same PAW files. A threshold shift is the vacuum step of a blank, which is the same stack with a layer of HfO₂, less this stack's. The learned potential is poor for open 4f shells, so it melted Lu in place of Tm, and only the DFT relaxation tells the two apart. There Tm is trivalent, with its 4f electrons held in the core, so their levels are left out of the gap.", "check_against_measurements": "This method missed its check: for six elements, differences between mean shifts were 0.32 V off, where 0.25 was allowed and predicting no change gives 0.44. That supports a large change's direction, and not its size. The other quantities are unchecked. No measured shift was compared for Be. No measured shift was compared for Tm.", "limits": "There is no silicon channel, gate metal or fixed charge, and the layer was put at the interface by hand. The potentials have no explicit long-range electrostatics. PET-MAD's energies favour large dipoles more than r²SCAN's do, so it probably exaggerates differences between layers. The slab's free faces can set its gap. The melt's height is fixed by an assumed volume for each oxide, which the added thickness mostly repeats.", "note": "This is one small glass. Its step scatters from glass to glass by 0.6 to 1.2 V, depending on the layer, so only the mean of many is a prediction. A state's shares are as our DFT code divides it among the atoms, and another division would give other shares.", "caution": "Some of these results are doubtful; see the notes after them.", "zero_of_the_shifts": "The blank only adds HfO₂ to HfO₂, which should shift nothing, yet its vacuum step lies 0.26 ± 0.05 V from that of the stack with no layer, for an unknown cause. So the zero of these shifts is unsure by about that much, and those from the blank were mostly more negative than the measured ones. This layer's mean shift is negative from the blank and positive from the stack with no layer, so the calculation doesn't show which way it moves a threshold.", "threshold_shift_of_all_cells_V": {"mean": -0.06, "standard_error": 0.083, "cells": 127, "mean_from_the_stack_with_no_layer": 0.203}, "r2SCAN": {"vacuum_step_hafnia_less_silica_eV": -1.364, "slab_gap_eV": 4.316, "highest_filled_state_shares": {"Si": 0.0, "O": 0.96, "Hf": 0.04, "Tm": 0.0, "Be": 0.0}, "lowest_empty_state_shares": {"Si": 0.02, "O": 0.46, "Hf": 0.37, "Tm": 0.13, "Be": 0.02}, "threshold_shift_V": -0.33, "largest_force_left_eV_per_angstrom": 0.09, "dopants": {"Be": {"effective_coordination_number": 3.17, "oxygen_bond_angstrom": 1.579, "share_of_its_oxygens_on_Si": 0.33, "share_of_its_oxygens_on_Hf": 0.67}, "Tm": {"effective_coordination_number": 4.62, "oxygen_bond_angstrom": 2.201, "share_of_its_oxygens_on_Si": 0.59, "share_of_its_oxygens_on_Hf": 0.41}}, "Si_O_Si_bridges": 42, "oxygens_on_one_Si": 12, "O_O_bonds": 0}, "structure_from_the_learned_potentials": {"cell_angstrom": [10.5, 10.5, 29.0], "elements": "Si O O O O O Si O O O O O Si Si O Si O O O Si O O O Si O Si Si Si O O Si Si O Si Si Si O O O Si Si O Si O O Si O O O O O Si O Si O O O O Si O Si O Si O O O O O O O O O O O O O O O Hf Hf O O O O O Hf Hf Hf Hf O O O O O O O Hf O Hf Hf O Hf O Hf Hf O O O O O Hf O O O O O O Hf O O O Hf O O Hf Hf O Hf O O Hf O Hf Hf O Hf O O O O O O Hf Hf O O Tm Be O Tm Tm Be Be Be O O Tm O O O O O", "tags": "110111110011111110000100100001110110001000001000001010101010001011100111111222121221212111212211212222212221112112122112121111122212212211122211111111111111111111", "positions_angstrom": [[0.336, 3.158, 11.18], [3.729, 5.013, 12.799], [5.498, 1.942, 8.044], [1.182, 5.495, 13.303], [9.986, 2.998, 12.578], [3.641, 7.875, 10.178], [2.513, 6.854, 9.65], [7.104, 9.839, 13.399], [8.62, 5.064, 6.945], [3.021, 6.167, 8.251], [2.219, 2.793, 15.252], [5.337, 3.397, 11.496], [9.578, 8.261, 14.9], [8.369, 3.543, 12.746], [6.117, 5.348, 13.393], [9.084, 5.41, 10.7], [6.13, 8.369, 9.679], [2.45, 4.68, 6.042], [6.457, 4.384, 8.273], [3.416, 8.642, 6.506], [3.221, 0.674, 7.684], [8.361, 5.966, 9.393], [1.993, 8.897, 7.301], [6.089, 3.212, 7.222], [10.218, 5.28, 15.764], [8.752, 9.887, 7.567], [2.376, 6.126, 6.736], [6.188, 8.374, 8.056], [5.011, 3.895, 6.219], [3.807, 1.704, 10.172], [2.264, 4.961, 12.173], [4.608, 1.93, 11.59], [9.232, 0.253, 6.267], [5.256, 4.903, 12.128], [8.668, 5.547, 15.249], [0.744, 7.982, 7.828], [3.233, 3.182, 8.037], [9.786, 8.64, 7.739], [1.103, 7.607, 9.363], [7.53, 5.58, 8.06], [8.826, 3.444, 6.846], [0.48, 1.343, 7.884], [0.002, 1.269, 6.325], [3.533, 9.895, 5.475], [2.21, 5.834, 10.842], [3.462, 3.5, 6.438], [7.404, 2.807, 6.374], [4.726, 8.61, 7.439], [8.807, 0.345, 8.886], [3.287, 2.171, 5.531], [8.02, 4.373, 11.416], [3.953, 1.818, 8.586], [0.087, 8.016, 16.224], [2.821, 0.724, 6.078], [1.824, 3.445, 11.738], [9.991, 2.781, 5.918], [3.709, 1.952, 12.934], [9.069, 2.975, 8.388], [5.144, 7.64, 10.744], [6.768, 6.92, 7.638], [9.789, 1.638, 8.945], [0.836, 6.633, 6.898], [5.664, 9.869, 12.761], [7.237, 9.408, 7.393], [5.368, 6.037, 10.934], [0.02, 1.813, 10.37], [10.347, 4.429, 10.332], [3.229, 7.18, 5.824], [1.272, 0.677, 5.564], [9.612, 6.523, 11.694], [7.553, 2.28, 13.124], [0.193, 7.817, 13.796], [2.441, 4.173, 17.702], [7.904, 5.311, 19.827], [9.442, 2.169, 15.565], [10.081, 5.376, 23.476], [2.024, 5.381, 23.515], [7.592, 3.633, 21.707], [3.999, 5.48, 18.086], [0.876, 0.126, 23.096], [8.229, 0.134, 17.872], [10.118, 3.625, 21.518], [2.025, 8.875, 23.515], [8.404, 1.88, 19.866], [4.825, 5.387, 23.457], [4.126, 1.242, 18.633], [3.456, 8.88, 21.98], [1.504, 3.821, 19.565], [4.115, 8.653, 17.998], [5.557, 4.194, 18.346], [4.827, 1.887, 23.458], [7.955, 8.896, 19.93], [10.118, 7.127, 21.519], [4.866, 7.132, 21.498], [2.914, 10.331, 17.863], [2.631, 7.06, 17.643], [8.709, 5.383, 22.003], [8.42, 7.098, 14.829], [8.708, 1.883, 22.002], [0.876, 7.128, 23.097], [7.594, 7.135, 21.707], [6.117, 0.135, 23.09], [4.825, 8.885, 23.454], [3.818, 1.372, 14.799], [0.877, 3.627, 23.097], [2.338, 0.127, 21.697], [4.866, 3.63, 21.502], [5.452, 10.046, 18.631], [3.161, 5.373, 19.89], [5.853, 1.924, 15.259], [6.118, 3.634, 23.09], [0.232, 2.831, 18.486], [8.98, 9.67, 15.313], [7.265, 5.385, 23.52], [4.051, 2.273, 16.905], [2.34, 3.63, 21.7], [10.081, 8.884, 23.474], [9.482, 1.763, 17.52], [8.783, 4.571, 13.938], [2.027, 1.877, 23.515], [3.21, 8.522, 19.857], [6.118, 7.135, 23.087], [7.625, 2.909, 17.591], [4.754, 8.499, 16.101], [6.065, 3.611, 16.415], [1.585, 7.234, 19.618], [5.841, 1.847, 19.58], [3.457, 1.88, 21.983], [7.268, 1.886, 23.525], [7.59, 0.137, 21.708], [7.131, 0.224, 19.562], [7.265, 8.886, 23.521], [3.456, 5.382, 21.982], [9.553, 9.029, 17.672], [2.337, 7.13, 21.696], [8.708, 8.886, 22.001], [0.598, 5.53, 19.531], [8.23, 7.5, 17.718], [4.57, 5.097, 16.075], [4.865, 0.133, 21.502], [10.085, 1.877, 23.471], [10.116, 0.124, 21.516], [7.227, 7.106, 19.291], [7.094, 3.458, 19.5], [0.321, 0.23, 17.197], [2.603, 10.334, 15.411], [7.713, 0.857, 14.638], [3.681, 9.064, 14.96], [4.543, 10.08, 13.953], [5.151, 6.702, 14.776], [1.545, 6.757, 15.381], [2.781, 3.175, 16.62], [1.795, 10.475, 16.768], [0.1, 6.672, 12.777], [3.215, 7.568, 14.457], [0.283, 8.535, 19.066], [0.282, 3.494, 14.639], [5.367, 7.026, 18.513], [7.332, 5.087, 16.004], [2.936, 2.145, 19.839], [5.321, 8.368, 12.179], [5.516, 0.581, 11.681]]}, "structure_after_r2SCAN": {"cell_angstrom": [10.5, 10.5, 29.0], "elements": "Si O O O O O Si O O O O O Si Si O Si O O O Si O O O Si O Si Si Si O O Si Si O Si Si Si O O O Si Si O Si O O Si O O O O O Si O Si O O O O Si O Si O Si O O O O O O O O O O O O O O O Hf Hf O O O O O Hf Hf Hf Hf O O O O O O O Hf O Hf Hf O Hf O Hf Hf O O O O O Hf O O O O O O Hf O O O Hf O O Hf Hf O Hf O O Hf O Hf Hf O Hf O O O O O O Hf Hf O O Tm Be O Tm Tm Be Be Be O O Tm O O O O O", "tags": "110111110011111110000100100001110110001000001000001010101010001011100111111222121221212111212211212222212221112112122112121111122212212211122211111111111111111111", "positions_angstrom": [[0.292, 3.145, 11.207], [3.689, 5.022, 12.801], [5.498, 1.942, 8.044], [1.156, 5.488, 13.312], [9.929, 2.971, 12.597], [3.615, 7.862, 10.208], [2.501, 6.84, 9.654], [7.056, 9.869, 13.465], [8.62, 5.064, 6.945], [3.021, 6.167, 8.251], [2.226, 2.835, 15.312], [5.318, 3.422, 11.526], [9.59, 8.252, 14.964], [8.33, 3.553, 12.785], [6.067, 5.365, 13.445], [9.054, 5.418, 10.735], [6.107, 8.371, 9.68], [2.45, 4.68, 6.042], [6.457, 4.384, 8.273], [3.416, 8.642, 6.506], [3.221, 0.674, 7.684], [8.348, 5.956, 9.408], [1.993, 8.897, 7.301], [6.089, 3.212, 7.222], [10.214, 5.257, 15.798], [8.752, 9.887, 7.567], [2.376, 6.126, 6.736], [6.188, 8.374, 8.056], [5.011, 3.895, 6.219], [3.813, 1.722, 10.18], [2.226, 4.954, 12.174], [4.589, 1.954, 11.616], [9.232, 0.253, 6.267], [5.224, 4.928, 12.163], [8.666, 5.535, 15.29], [0.744, 7.982, 7.828], [3.233, 3.182, 8.037], [9.786, 8.64, 7.739], [1.098, 7.601, 9.361], [7.53, 5.58, 8.06], [8.826, 3.444, 6.846], [0.48, 1.343, 7.884], [0.002, 1.269, 6.325], [3.533, 9.895, 5.475], [2.185, 5.79, 10.818], [3.462, 3.5, 6.438], [7.404, 2.807, 6.374], [4.726, 8.61, 7.439], [8.807, 0.345, 8.886], [3.287, 2.171, 5.531], [7.985, 4.386, 11.458], [3.953, 1.818, 8.586], [0.082, 8.007, 16.3], [2.821, 0.724, 6.078], [1.778, 3.425, 11.781], [9.991, 2.781, 5.918], [3.704, 1.98, 12.975], [9.069, 2.975, 8.388], [5.126, 7.656, 10.762], [6.768, 6.92, 7.638], [9.789, 1.638, 8.945], [0.836, 6.633, 6.898], [5.624, 9.892, 12.804], [7.237, 9.408, 7.393], [5.367, 6.059, 10.972], [0.007, 1.806, 10.377], [10.309, 4.421, 10.37], [3.229, 7.18, 5.824], [1.272, 0.677, 5.564], [9.592, 6.529, 11.729], [7.505, 2.307, 13.209], [0.191, 7.798, 13.86], [2.431, 4.24, 17.75], [7.88, 5.374, 19.909], [9.428, 2.189, 15.626], [10.047, 5.437, 23.556], [1.99, 5.443, 23.596], [7.558, 3.695, 21.788], [3.997, 5.538, 18.16], [0.842, 0.187, 23.176], [8.227, 0.184, 17.938], [10.084, 3.686, 21.599], [1.991, 8.936, 23.596], [8.392, 1.938, 19.94], [4.791, 5.449, 23.538], [4.122, 1.303, 18.72], [3.422, 8.942, 22.061], [1.5, 3.882, 19.624], [4.115, 8.719, 18.083], [5.542, 4.243, 18.428], [4.793, 1.948, 23.539], [7.953, 8.955, 20.009], [10.084, 7.189, 21.6], [4.833, 7.194, 21.579], [2.909, 10.394, 17.959], [2.63, 7.121, 17.717], [8.675, 5.444, 22.084], [8.424, 7.094, 14.9], [8.674, 1.945, 22.083], [0.842, 7.189, 23.178], [7.56, 7.196, 21.788], [6.083, 0.197, 23.171], [4.792, 8.946, 23.535], [3.805, 1.402, 14.848], [0.843, 3.688, 23.178], [2.304, 0.189, 21.778], [4.832, 3.692, 21.583], [5.453, 10.105, 18.707], [3.15, 5.431, 19.962], [5.827, 1.946, 15.334], [6.084, 3.696, 23.171], [0.239, 2.875, 18.548], [8.981, 9.66, 15.371], [7.232, 5.446, 23.6], [4.045, 2.328, 16.989], [2.306, 3.692, 21.781], [10.047, 8.945, 23.555], [9.482, 1.808, 17.587], [8.781, 4.582, 13.964], [1.993, 1.938, 23.596], [3.195, 8.59, 19.938], [6.084, 7.196, 23.168], [7.606, 2.945, 17.662], [4.756, 8.581, 16.184], [6.043, 3.631, 16.498], [1.58, 7.289, 19.691], [5.834, 1.904, 19.677], [3.423, 1.941, 22.064], [7.234, 1.948, 23.606], [7.556, 0.198, 21.789], [7.128, 0.281, 19.637], [7.231, 8.948, 23.602], [3.422, 5.444, 22.063], [9.549, 9.073, 17.724], [2.303, 7.192, 21.776], [8.674, 8.947, 22.082], [0.589, 5.585, 19.596], [8.204, 7.551, 17.794], [4.567, 5.152, 16.154], [4.831, 0.195, 21.582], [10.051, 1.938, 23.552], [10.082, 0.185, 21.597], [7.217, 7.17, 19.374], [7.08, 3.514, 19.576], [0.32, 0.268, 17.262], [2.601, 10.362, 15.501], [7.702, 0.871, 14.724], [3.669, 9.1, 15.044], [4.496, 10.098, 13.99], [5.184, 6.76, 14.86], [1.56, 6.733, 15.493], [2.79, 3.232, 16.678], [1.802, 10.52, 16.855], [0.081, 6.666, 12.823], [3.218, 7.584, 14.576], [0.267, 8.578, 19.127], [0.276, 3.478, 14.634], [5.359, 7.082, 18.598], [7.323, 5.084, 16.039], [2.936, 2.211, 19.917], [5.294, 8.404, 12.189], [5.488, 0.599, 11.718]]}, "notes_on_the_results": {"known_limit": "Where our DFT code holds a lanthanide's 4f shell in the core, it uses pslibrary's PAW files with an added f projector. That projector was set by agreement with VASP, so a repeat in VASP isn't wholly independent. "}, "run_times": ["melt and quench of 2 cells with the learned potential PET-MAD, 64 runs (162 atoms): 2,083 to 5,245 s each on 4 vCPUs (AMD EPYC, Intel Xeon).", "r²SCAN relaxation in our DFT code, 128 runs (162 atoms): 116 to 1,040 s each on 16 vCPUs (AMD EPYC, Intel Xeon).", "HSE06 single point in our DFT code, 4 runs (162 atoms): 441 to 1,067 s each on 16 vCPUs (AMD EPYC, Intel Xeon)."]}